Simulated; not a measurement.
{"formula": "Sc2Ir6C", "space_group": "Fm-3m", "property": "plasma frequency and Fermi velocity", "method": {"name": "r²SCAN", "program": "The DFT code and BoltzTraP2 26.3.1", "known_error": "In our tests on 28 metals, its plasma frequencies missed the measured ones by 13% in the median and were mostly too high, most of all in the magnets Fe and FeSn, at 1.7 and 2.6 times the measured."}, "notes": ["BoltzTraP2 interpolated the bands from 145 irreducible k-points. The sums over the Fermi surface are at 300 K, without spin–orbit coupling. The plasma frequency is Drude's, unscreened. All electrons are taken to have one mean free path λ, which isn't calculated. Correlations that make electrons heavier are left out."], "values": {"plasma_frequency_eV": 4.77, "rms_fermi_velocity_1e5_m_per_s": 6.11, "resistivity_times_mean_free_path_1e-16_ohm_m2": 13.5}, "structure": {"cell": {"a": 7.982}, "sites": [["Sc", "8c", 0.25, 0.25, 0.25], ["Ir", "24e", 0.2566, 0, 0], ["C", "4a", 0, 0, 0]], "relaxed_in": "r²SCAN", "starting_structure": "a calculated one, made by putting other elements into a structure from the Materials Project or the Crystallography Open Database and relaxing it with the learned potential PET-OMat"}, "ground_state": {"method": "r²SCAN", "program": "dft", "energy_above_hull_meV_per_atom": 0, "magnetic_order": "none"}, "notes_on_the_results": {"notes": ["On their own k-mesh, these sums have 0.33 states per eV and atom at the Fermi level."]}, "run_times": {"this_property": ["r²SCAN single point with band energies, 3 runs (9 atoms, 7×7×7 k-mesh): from 11 s (bands at 29 k-points) to 14 s (bands at 145 k-points) on 4 vCPUs (AMD EPYC), summing to 38 s.", "r²SCAN single point with band energies, 2 runs (9 atoms, 7×7×7 k-mesh, bands at 320 k-points): 11 to 12 s each on 16 vCPUs (AMD EPYC).", "BoltzTraP2, band interpolation and Boltzmann transport, 3 runs (9 atoms, 9 bands): from 8 s (29 irreducible k-points) to 9 s (145 irreducible k-points) on 4 vCPUs (AMD EPYC), summing to 26 s.", "Together these used 10 vCPU-minutes."]}}